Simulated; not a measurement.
{"formula": "In3AsSe3", "space_group": "Cm", "property": "surface energy and band edges", "of": {"face": "(0 1 0)", "termination": "In3AsSe3, with In3AsSe3 at 2.07 Å beneath it as cut"}, "method": {"name": "r²SCAN+rVV10 on a slab", "program": "dft"}, "notes": ["The cut breaks 4.1 In–Se (2.63 to 2.67 Å) and 2.0 In–As (2.62 Å) bonds per nm², for the two new faces together.", "The slab is bare and stoichiometric. A learned potential (PET-OMat) chose its cut and starting positions, from which r²SCAN+rVV10 relaxed it, with its middle held."], "caution": "Some of these results are doubtful; see the notes after them.", "structure": {"cell": {"a": 13.842, "b": 4.151, "c": 7.222, "beta": 100.05}, "sites": [["In", "2a", 0, 0, 0], ["In", "2a", 0.2285, 0, 0.7639], ["In", "2a", 0.488, 0, 0.4961], ["As", "2a", 0.4215, 0, 0.8107], ["Se", "2a", 0.1847, 0, 0.0887], ["Se", "2a", 0.6791, 0, 0.5337], ["Se", "2a", 0.9121, 0, 0.2988]], "relaxed_in": "r²SCAN+rVV10", "starting_structure": "a calculated one from the Materials Project", "slab": {"atoms": 56, "thickness_A": 16.6, "surface_cell": {"a": 7.22, "b": 13.84, "gamma": 80.0}}}, "values": {"surface_energy_J_per_m2": null, "ionisation_energy_eV": null, "electron_affinity_eV": null}, "ground_state": {"method": "r²SCAN+rVV10", "program": "dft", "energy_above_hull_meV_per_atom": 18, "magnetic_order": "none"}, "notes_on_the_results": {"notes": ["More than 3.5 Å below the face, neighbouring atoms move 0.5 Å against each other as the slab relaxes, so it may no longer be a piece of this crystal. So its figures are unreliable, and none is given as a value.", "The remaining notes are on the crystal's structure and ground state.", "In r²SCAN+rVV10, a gap as narrow as this crystal's is often half the real one, or less."], "on_the_method": {"known_error": "None applies, since it gives no value."}}, "run_times": {"this_property": ["The learned potential PET-OMat, first guess at the structure, which DFT may not use (7 atoms): 7 s on 4 vCPUs (AMD EPYC).", "The learned potential PET-OMat, screening and relaxations of candidate slabs, 3 runs (at most 128 atoms): from 34 s (1 face) to 3.7 min (15 faces) on 16 vCPUs (Intel Xeon), summing to 5.4 min.", "r²SCAN+rVV10 relaxation in a fixed cell, 6 runs (cell with vacuum): from 47 s (21 atoms, 18 k-points, 5 steps) to 2.5 min (56 atoms, 8 k-points, 7 steps) on 16 vCPUs (AMD EPYC), summing to 7.4 min.", "r²SCAN+rVV10 single point, 17 runs: from 12 s (7 atoms, 204 k-points) to 5.0 min (42 atoms, 56 k-points, cell with vacuum) on 16 vCPUs (AMD EPYC), summing to 21 min.", "r²SCAN+rVV10 single point, 2 runs (7 atoms): 24 s (140 k-points) and 35 s (196 k-points) on 4 vCPUs (AMD EPYC).", "r²SCAN+rVV10 single point with band energies, 2 runs (cell with vacuum): 2.8 min (56 atoms, 12 k-points, bands at 17 k-points) and 3.1 min (28 atoms, 84 k-points, bands at 24 k-points) on 16 vCPUs (AMD EPYC).", "r²SCAN+rVV10 single point with band energies, 2 runs (7 atoms, bands at 1 k-point): 15 s (80 k-points) and 15 s (96 k-points) on 4 vCPUs (AMD EPYC).", "HSE06 single point with band energies (7 atoms, 80 k-points, bands at 1 k-point): 43 s on 16 vCPUs (Intel Xeon).", "HSE06 single point (21 atoms, 15 k-points, cell with vacuum): 18 min on 16 vCPUs (AMD EPYC).", "Together these used 16 vCPU-hours.", "These runs were for 4 cuts of its faces together."]}}